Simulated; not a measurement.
{"formula": "La4MnOSe6", "space_group": "P6_3mc", "property": "lattice thermal conductivity", "of": {"temperature_K": 600}, "method": {"name": "the phonons' Boltzmann equation with three-phonon, four-phonon and isotope scattering but none by spins, and wave-like tunnelling between branches, on forces from r²SCAN", "program": "The DFT code, phono3py 4.13 and FourPhonon 1.3, with our own scripts for the force constants", "known_error": "In our tests near 300 K, some in PBEsol, crystals that were too anharmonic for this method or had imaginary modes came out at 0.3 to 4 times the measured value."}, "notes": ["The forces are those of the antiferromagnetic state that was calculated, at 0 K. Heat that the spins carry is left out, and so is their scattering of phonons. That scattering would lower the lattice's part, above all where the spins are disordered. In our test at 300 K, MnF₂, MnO and MnTe, and NiO and Fe₂O₃ with a U, came out at 0.7 to 1.4 times their measured conductivities, but Cr₂O₃ at 3.4 times.", "An element's sites are numbered in the order in which the structure lists them.", "Wavevectors q are in the reciprocal axes of the conventional cell.", "The remaining notes are on the crystal's structure and ground state.", "r²SCAN can choose the wrong magnetic order, or give one to a crystal that really has none."], "caution": "Some of these results are doubtful; see the notes after them.", "structure": {"cell": {"a": 9.814, "c": 7.114}, "sites": [["La", "2b", "1/3", "2/3", 0], ["La", "6c", 0.1999, 0.8001, 0.4524], ["Mn", "2a", 0, 0, 0.2789], ["O", "2b", "1/3", "2/3", 0.3362], ["Se", "6c", 0.1247, 0.8753, 0.0552], ["Se", "6c", 0.47, 0.53, 0.7373]], "relaxed_in": "r²SCAN", "starting_structure": "a measured one from the Crystallography Open Database"}, "values": {"conductivity_W_per_m_K": null}, "ground_state": {"method": "r²SCAN", "program": "dft", "energy_above_hull_meV_per_atom": 5, "magnetic_order": "antiferromagnetic"}, "notes_on_the_results": {"notes": ["The conductivity isn't settled, since at 600 K the calculated widths of its phonons are on average 10.2% of their frequencies, and we trust this perturbation theory only up to 8%. Without four-phonon scattering, whose calculated rates are unsure once they are so high, the mean width would be 6.5%. The fitted force constants give no imaginary phonon.", "The solution itself came to 0.42 W/(m K), as a mean over directions. That and the figures below may be far off, and count as no values. In our tests, crystals that were too anharmonic mostly came out at 0.4 to 0.9 times their measured conductivities, but CuI at 4 times. The force constants were fitted to the forces in 58 randomly displaced supercells, with Born charges found by perturbation theory with PBEsol+U, on the crystal as relaxed in that, with a U of 3.9 eV on Mn.", "By direction, the solution came to 0.40 W/(m K) in the plane of a and b, and 0.46 along c.", "The heat capacity is 1.66 MJ/(m³ K). In displacements as large as classical thermal motion's, the cubic forces are 24% of the harmonic ones. The strongest bonds set that figure, which says little of a loosely held atom. Over all the modes, most of which carry little heat, the phonons' widths are on average 10.2% of their frequencies, and would be 6.5% without four-phonon scattering. Four-phonon collisions make 32% of the scattering of those that carry the heat.", "Half of the heat is carried by phonons below 38 cm⁻¹, and nine tenths below 146, in a spectrum that reaches 364 and whose widest gap runs from 208 to 325. Half is carried by free paths of over 2.1 nm, in modes that hold 0.51% of the heat capacity. Half is carried by phonons that are faster than 1.5 km/s, and half by those that live longer than 1.4 ps. These medians follow whichever modes still carry the heat, so more scattering can raise them.", "By frequency, in steps of 20 cm⁻¹ from zero, the shares of the heat are 22, 34, 9, 7, 5, 7, 5, 4 and 3%, with 4% above 180. By branch, counted from the lowest at each wavevector, the first 6 carry 17, 18, 11, 3, 11 and 2%, and the other 66 together 38%.", "These are the 8 modes with the largest shares of the heat on this mesh of 225 wavevectors, each with its number of equivalent wavevectors, its frequency, speed and lifetime, and their joint share: branch 3 at q = (0, 0, 1/9), ×2, 23 cm⁻¹, 4.3 km/s, 8.0 ps, 8.7%; branch 1 at q = (1/5, 0, 0), ×6, 16 cm⁻¹, 1.7 km/s, 9.9 ps, 7.9%; branch 2 at q = (1/5, 0, 1/9), ×12, 21 cm⁻¹, 2.1 km/s, 3.9 ps, 7.9%; branch 5 at q = (1/5, 0, 1/9), ×12, 38 cm⁻¹, 3.1 km/s, 1.4 ps, 6.2%; branch 2 at q = (1/5, 0, 0), ×6, 16 cm⁻¹, 2.0 km/s, 4.4 ps, 5.1%; branch 1 at q = (1/5, 0, 1/9), ×12, 18 cm⁻¹, 1.5 km/s, 4.0 ps, 3.9%; branch 5 at q = (0, 0, 2/9), ×2, 44 cm⁻¹, 4.0 km/s, 2.7 ps, 2.4%; branch 2 at q = (0, 0, 1/9), ×2, 11 cm⁻¹, 2.0 km/s, 9.6 ps, 2.4%. The modes nearest Γ also stand for the longer waves that the mesh misses, so their shares, and those of the lowest frequencies, depend on the mesh. The four-phonon rates are sampled at random, so the lifetime and share of a mode that is scattered mostly that way can be far off.", "It would be 18% higher without four-phonon scattering, the same with one isotope of each element, and the same by relaxation times. Tunnelling between modes gives 68% of it, or 0.29 W/(m K), which is left out of the shares of the heat above. Our own correction for the longest sound waves, which phono3py's mesh samples poorly, gives 5% of the conductivity. In grains of 100 nm, whose walls scatter every phonon, it is 0.41 W/(m K), or 98% as much. Of the heat in those grains, tunnelling aside, half is carried below 38 cm⁻¹ and nine tenths below 149, and the lowest three branches carry 42%. With the bulk crystal's tunnelling, the conductivity within such a grain is 0.39 W/(m K) along a, 0.39 along b and 0.44 along c. Tunnelling isn't calculated again for the mean values without four-phonon scattering, with one isotope of each element and in grains, but is held at 0.29 W/(m K).", "By the fitted force constants, the lowest optical mode at Γ is 30 cm⁻¹, moving the atoms mostly perpendicular to c, with 70% of its kinetic energy on La (66% on La1) and 30% on Se (29% on Se2); and the lowest mode of the waves that double the cell, at M, is 23 cm⁻¹, moving the atoms mostly perpendicular to c, with 63% of its kinetic energy on La (53% on La1) and 35% on Se (30% on Se2). Under 40 cm⁻¹ the fit can be off by tens of cm⁻¹, and can hide a weak instability.", "At 600 K its phonons are strongly damped. Heat then also shifts their frequencies, which is left out, and can change the value by a third or more.", "A separate calculation of its harmonic spectrum, by frozen waves, found no imaginary mode at its own wavevectors.", "The remaining notes are on the crystal's structure and ground state.", "Without a U, the gap in r²SCAN of a compound with moments on an open d shell can be several times too narrow."]}, "run_times": {"this_property": ["Drawing of randomly displaced supercells: 2 s on 4 vCPUs (AMD EPYC).", "r²SCAN single point, 62 runs (spin-polarised): from 41 s (96 atoms, 2 k-points) to 7.9 min (120 atoms, 12 k-points) on 16 vCPUs (AMD EPYC), summing to 1.8 h.", "PBEsol+U single point (24 atoms, 36 k-points, spin-polarised): 79 s on 4 vCPUs (AMD EPYC).", "PBEsol+U single point (24 atoms, 96 k-points, spin-polarised): 40 s on 16 vCPUs (AMD EPYC).", "PBEsol+U relaxation (24 atoms, 36 k-points, spin-polarised, 6 steps): 53 s on 16 vCPUs (AMD EPYC).", "PBEsol+U single point with band energies, 2 runs (24 atoms, 96 k-points, spin-polarised): 1.9 min (bands at 51 k-points) and 2.3 min (bands at 71 k-points) on 16 vCPUs (AMD EPYC).", "PBEsol+U DFPT permittivity and Born charges with their ground state (24 atoms, 36 k-points, 288-point k-mesh for the field's response in a reduced basis, spin-polarised): 7.7 min on 32 vCPUs (AMD EPYC).", "phono3py and FourPhonon, phonon Boltzmann transport with three-phonon scattering and randomly sampled four-phonon processes, after a fit of force constants to given forces (24 atoms, 225 three-phonon q-points): 2.7 min on 16 vCPUs (Intel Xeon).", "Together these used 35 vCPU-hours."]}}